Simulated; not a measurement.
{"formula": "SrCuSbSe3", "space_group": "P2_1/m", "property": "lattice thermal conductivity", "of": {"temperature_K": 600}, "method": {"name": "the phonons' Boltzmann equation with three-phonon, four-phonon and isotope scattering, and wave-like tunnelling between branches, on forces from r²SCAN+rVV10", "program": "The DFT code, phono3py 4.13 and FourPhonon 1.3, with our own scripts for the force constants", "known_error": "In our tests near 300 K, some in PBEsol, crystals that were too anharmonic for this method or had imaginary modes came out at 0.3 to 4 times the measured value."}, "notes": ["The crystal is taken as perfectly ordered, and any mixing of its elements on one kind of site, as in a solid solution, would usually lower the conductivity, and greatly if their masses differ widely.", "An element's sites are numbered in the order in which the structure lists them.", "Wavevectors q are in the reciprocal axes of the conventional cell.", "The values leave out spin–orbit coupling.", "The remaining notes are on the crystal's structure and ground state.", "r²SCAN+rVV10 puts Cu's and Ag's filled d levels too high, so such a compound's gap is typically 0.6 to 1.1 eV too narrow, and can close."], "caution": "Some of these results are doubtful; see the notes after them.", "values": {"conductivity_W_per_m_K": null}, "structure": {"cell": {"a": 8.588, "b": 4.071, "c": 8.912, "beta": 103.3}, "sites": [["Sr", "2e", 0.1812, 0.25, 0.2443], ["Cu", "2e", 0.0721, 0.25, 0.5773], ["Sb", "2e", 0.6677, 0.25, 0.158], ["Se", "2e", 0.1061, 0.25, 0.8689], ["Se", "2e", 0.5652, 0.25, 0.8278], ["Se", "2e", 0.7793, 0.25, 0.4837]], "relaxed_in": "r²SCAN+rVV10", "starting_structure": "a calculated one from the Alexandria database"}, "ground_state": {"method": "r²SCAN+rVV10", "program": "dft", "energy_above_hull_meV_per_atom": 49, "magnetic_order": "none"}, "notes_on_the_results": {"notes": ["The conductivity isn't settled, since in displacements as large as thermal motion's at 600 K the cubic forces are 33.6% of the harmonic ones, and we trust force constants of the lattice at rest only up to 30%. The fitted force constants give no imaginary phonon.", "Its phonons' widths are on average 20.2% of their frequencies, counting none as over 100%, where we trust this perturbation theory only up to 8%. The solution itself came to 0.67 W/(m K), as a mean over directions. That and the figures below may be far off, and count as no values. In our tests, crystals that were too anharmonic mostly came out at 0.4 to 0.9 times their measured conductivities, but CuI at 4 times. The force constants were fitted to the forces in 118 randomly displaced supercells, with Born charges found by perturbation theory with r²SCAN.", "By direction, the solution came to 0.56 W/(m K) along a, 0.89 along b and 0.56 along c, and its principal values are 0.54, 0.58 and 0.89. The lowest lies 36° from a.", "The heat capacity is 1.63 MJ/(m³ K). In displacements as large as classical thermal motion's, the cubic forces are 34% of the harmonic ones. The strongest bonds set that figure, which says little of a loosely held atom. Over all the modes, most of which carry little heat, the phonons' widths are on average 20.2% of their frequencies. Four-phonon collisions make 17% of the scattering of those that carry the heat.", "Half of the heat is carried by phonons below 31 cm⁻¹, and nine tenths below 100, in a spectrum that reaches 202. Half is carried by free paths of over 7.5 nm, in modes that hold 0.60% of the heat capacity. Half is carried by phonons that are faster than 1.9 km/s, and half by those that live longer than 3.6 ps. These medians follow whichever modes still carry the heat, so more scattering can raise them.", "By frequency, in steps of 20 cm⁻¹ from zero, the shares of the heat are 26, 38, 16, 7, 3, 4 and 3%, with 3% above 140. By branch, counted from the lowest at each wavevector, the first 6 carry 29, 22, 21, 5, 2 and 2%, and the other 30 together 19%.", "These are the 8 modes with the largest shares of the heat on this mesh of 735 wavevectors, each with its number of equivalent wavevectors, its frequency, speed and lifetime, and their joint share: branch 1 at q = (0, 0, 1/7), ×2, 10 cm⁻¹, 1.9 km/s, 49 ps, 3.7%; branch 3 at q = (0, 1/15, 0), ×2, 23 cm⁻¹, 4.2 km/s, 8.1 ps, 2.9%; branch 3 at q = (1/7, 0, −1/7), ×2, 26 cm⁻¹, 3.5 km/s, 10 ps, 2.6%; branch 1 at q = (0, 1/15, 0), ×2, 10 cm⁻¹, 1.9 km/s, 34 ps, 2.5%; branch 3 at q = (0, 1/15, 1/7), ×4, 29 cm⁻¹, 3.7 km/s, 5.0 ps, 2.4%; branch 1 at q = (1/7, 0, 0), ×2, 11 cm⁻¹, 2.0 km/s, 26 ps, 2.2%; branch 2 at q = (1/7, 1/15, 0), ×4, 16 cm⁻¹, 2.1 km/s, 15 ps, 2.2%; branch 3 at q = (1/7, 0, 0), ×2, 19 cm⁻¹, 3.1 km/s, 11 ps, 2.1%. The modes nearest Γ also stand for the longer waves that the mesh misses, so their shares, and those of the lowest frequencies, depend on the mesh. The four-phonon rates are sampled at random, so the lifetime and share of a mode that is scattered mostly that way can be far off.", "It would be 12% higher without four-phonon scattering, the same with one isotope of each element, and the same by relaxation times, which treat every collision as resisting the flow. Tunnelling between modes gives 50% of it, or 0.34 W/(m K), which is left out of the shares of the heat above. Our own correction for the longest sound waves, which phono3py's mesh samples poorly, gives 7% of the conductivity. In grains of 100 nm, whose walls scatter every phonon, it is 0.63 W/(m K), or 94% as much. That includes 0.34 W/(m K) of tunnelling, which was calculated again with the walls' scattering added to the modes' widths. Of the heat in those grains, tunnelling aside, half is carried below 34 cm⁻¹ and nine tenths below 107, and the lowest three branches carry 68%. With tunnelling, the conductivity within such a grain is 0.52 W/(m K) along a, 0.84 along b and 0.51 along c. Tunnelling isn't calculated again for the mean values without four-phonon scattering and with one isotope of each element, but is held at 0.34 W/(m K).", "By the fitted force constants, the lowest optical mode at Γ is 42 cm⁻¹, moving the atoms mostly along a, with 47% of its kinetic energy on Se (35% on Se3), 33% on Cu and 12% on Sr; and the lowest mode of the waves that double the cell, at q = (1/2, 0, 1/2), is 24 cm⁻¹, with 49% of its kinetic energy on Se (34% on Se3 and 12% on Se2), 31% on Cu and 19% on Sb. Under 40 cm⁻¹ the fit can be off by tens of cm⁻¹, and can hide a weak instability. A mode can be low because its atoms are heavy, so these shares needn't show which atom is held most loosely.", "At 600 K its phonons are strongly damped. Heat then also shifts their frequencies, which is left out, and can change the value by a third or more.", "A separate calculation of its harmonic spectrum, by frozen waves, found no imaginary mode at its own wavevectors."]}, "run_times": {"this_property": ["Drawing of randomly displaced supercells: 1 s on 4 vCPUs (Intel Xeon).", "r²SCAN+rVV10 single point, 122 runs: from 6 s (48 atoms, 4 k-points) to 2.0 min (60 atoms, 18 k-points) on 16 vCPUs, summing to 50 min.", "r²SCAN DFPT permittivity and Born charges with their ground state (12 atoms, 72 k-points, 468-point k-mesh for the density and further k-points of its own for the field's response): 3.7 min on 16 vCPUs (AMD EPYC).", "phono3py and FourPhonon, phonon Boltzmann transport with three-phonon scattering and randomly sampled four-phonon processes, after a fit of force constants to given forces (12 atoms, 735 three-phonon q-points): 4.5 min on 16 vCPUs (AMD EPYC).", "Together these used 15 vCPU-hours."]}}